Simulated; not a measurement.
{"formula": "TiMo2NiP4", "space_group": "P-3m1", "property": "Bader charges", "method": {"name": "r²SCAN, with Bader's analysis of the density", "program": "our DFT code", "known_error": "In our tests on over 100 crystals, our DFT code's and VASP's mean charges of an element differed by 0.01 e in the median, and by about 0.3 e at most, in perchlorates, where our DFT code's match a calculation with all the electrons."}, "notes": ["Sites are numbered by element in the order of the structure's list, and are given only where an element's atoms differ by 0.05 e or more.", "A Bader charge is not an oxidation state: in a salt it's usually smaller, and in an alloy it also counts how the atoms share the space.", "Our own script averages the atoms' charges, and gives any maximum of the density on a bond between two like atoms of a non-metal or metalloid to those atoms.", "Electrons between the atoms, as in an electride, count as an atom's unless the density has a maximum there."], "values": {"mean_charges_e": {"Ti": 1.43, "Mo": 0.89, "Ni": 0.21, "P": -0.85}, "charges_of_unlike_sites_e": {"P1": -1.15, "P2": -0.55}, "mean_basin_volumes_Å3": {"Ti": 9.8, "Mo": 13.7, "Ni": 9.7, "P": 16.5}}, "structure": {"cell": {"a": 3.293, "c": 12.023}, "sites": [["Ti", "1a", 0, 0, 0], ["Mo", "2c", 0, 0, 0.2668], ["Ni", "1b", 0, 0, 0.5], ["P", "2d", "1/3", "2/3", 0.1346], ["P", "2d", "1/3", "2/3", 0.3943]], "relaxed_in": "r²SCAN", "starting_structure": "a calculated one from the Open Quantum Materials Database"}, "ground_state": {"method": "r²SCAN", "program": "our DFT code", "energy_above_hull_meV_per_atom": 21, "magnetic_order": "none"}, "run_times": {"this_property": ["Our DFT code, r²SCAN single point with Bader charges (8 atoms, 900 k-points): 22 s on 4 vCPUs (AMD EPYC)."]}}